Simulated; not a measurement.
{"subject": "A step of wet etching: the Ge–Ge bond of Ge(GeH₃)₂(OH)–GeH₃, attacked in water by HF, with 3 further water molecules", "context": "The cluster is a free molecule that stands for one site of germanium, with no lattice to hold it. The etchant is met in dilute HF. Clusters and etchants are crossed systematically, so this needn't be a workable etch, and one step's rate isn't a film's etch rate.", "cluster_smiles": "[OH][Ge:1]([GeH3])([GeH3])[GeH3:2]", "etchant_smiles": "[FH:3]", "numbered_atoms": "1 is the centre, 2 leaves it, and 3 or an atom like it attacks. Protons on N, O, S and halogens are free to move, so the names are of the starting forms.", "total_charge": 0, "method": {"search": "A learned potential (OrbMol-v2), with a correction for the solvent that we fitted to DFT, searched at random for the complexes, intermediates and saddles, with protons passing directly or by way of the other molecules. It kept only paths on which the named etchant breaks the named bond, though a water may bind the centre too, and which leave the cluster's other bonds whole. So an attack by another of the molecules, on another bond or on a capping group may be faster. Most of that search ran on a quicker network that we taught to copy the potential, which then refined the lowest. All structures are closed shells, so no path by way of radicals, or of the solid's own electrons and holes, was searched.", "structures_and_vibrations": "B3LYP-D4 in PySCF, in a C-PCM continuum of water with SMD's radii (but at least 2 Å for metals), then converged the lowest candidates, followed each saddle downhill to both its ends by relaxations in short steps, and gave the vibrations, by differences of its forces. Its basis is def2-SVP on H to F, and def2-TZVP on heavier atoms without the main groups' f functions, with diffuse functions on N, chalcogens and halogens. Every structure, vibration and energy here is from DFT or beyond. ", "energies": "Final energies are single points by PySCF, in the def2-TZVPD basis with density fitting, in SMD's continuum of water at 25 °C, with SMD18's radii for Br and I and at least 2 Å for each metal. Elements past Kr have def2's scalar-relativistic core potentials, and there is no other relativity, no spin–orbit coupling and no counterpoise correction. The second continuum is C-PCM, with 1.2 times the van der Waals radii (1.32 Å for H, and at least 2.4 Å for metals) and no surface tensions. The values in a vacuum are on the same structures. There most ions with two or more negative charges don't bind their last electrons, which only the basis holds in. CCSD(T) is a composite estimate of its basis limit in a vacuum, with ωB97M-V's solvation energy added: Hartree–Fock in quadruple zeta, MP2's correlation extrapolated from triple and quadruple zeta (both by PySCF), and Psi4's DLPNO-CCSD(T) less its local MP2 in triple zeta, with its normal cut-offs, but for a tight one on pairs and looser ones on triples. The bases are jun-cc-pV(n+d)Z for H, B to F and Al to Cl, cc-pwCVnZ for the d block, and aug-cc-pwCVnZ less its highest diffuse shell for the heavier p block, with core potentials from Cu on. The d block's outer cores and the heavier p block's d shells are correlated, and other cores are frozen. On 14 small reactions of ours, the local approximation was 0.014 eV (0.6% of their mean size) from canonical CCSD(T) on average, and at most 0.04 eV (3%), and bound every complex a little too weakly.", "charges_and_bond_orders": "Charges, Wiberg's bond orders (both in intrinsic atomic orbitals) and frontier levels are ωB97M-V's in SMD. Atoms are numbered by their lines in that point's own structure, and angles are in degrees.", "free_energies": "A free energy adds to each method's energy the zero-point and thermal terms of a rigid rotor and harmonic oscillator, with Grimme's free-rotor entropy for soft modes, at 1 mol/L. Each state is the lowest arrangement that was found for it, with no symmetry number or entropy of conformers, so values are for one bond. Changes of conformer and of hydrogen bonds, the moves of protons away from an intermediate's centre or within the reactants' and products' complexes, and a metal's uptake of water are all taken to be fast.", "barriers_and_rates": "The barrier is the largest rise in free energy along the path, from the separate reactants, their complex, or any intermediate that is reached before that rise's top. B3LYP-D4, with estimated thermal terms, judges which minima off the path are so reached. But where such a minimum seemed deep enough to raise the barrier, and its way in lay within about 30 kJ/mol of that top, ωB97M-V at 25 °C settles it for all methods. Every method's barrier is along the path that is lowest by ωB97M-V, which needn't be its own lowest. Rates are Eyring's, with no tunnelling or recrossing. The continuum is that of pure water at 25 °C at every temperature, which is a rough stand-in for a hot or concentrated bath, and its own entropy is counted in the energy. Bringing molecules together costs a gas's entropy here, so a barrier from the separate reactants probably grows too fast with temperature, by roughly 15 kJ/mol in 100 K, and these rates give no reliable activation energy."}, "known_errors": "These calculations missed their check against measurements, in every method. On 31 measured rates of molecules in water, ωB97M-V's barriers are 13 kJ/mol (17%) off on average, which is over a hundredfold in rate. It orders 49 of 53 clearly different pairs of molecules' rates rightly, but its differences are about as far off as the measured ones are large. Against 19 etch rates of Si, Ge and their compounds, each taken as one site's barrier, it's 27 kJ/mol (30%) off, and orders only 16 of 21 clear pairs rightly, so it doesn't predict selectivities. Its 22 activation energies are 30 kJ/mol (51%) too low on average. No molecule tested an oxidation, fluoride's attack on Si, or any bond of Si or Ge but Si–O, and nothing tested HfO₂, ZrO₂, a low-k film or any III–V compound but AlN. For bonds of Ge, ωB97M-V rightly makes SiGe slower than Si in TMAH, but with a barrier 40 kJ/mol (46%) too high. That of Ge in H₂O₂ is 57 (83%) too high, which wrongly makes it slower than Si there, though it really etches far faster. In our own tests, three new searches in place of the one, with an earlier and less thorough way of following them up, moved 102 barriers by 4 kJ/mol (6%) on average, 13 of them by over 10, and by at most 26. Converging and vibrating the structures again in a triple-zeta basis on every atom moved 21 smaller cases' barriers by 1.2 kJ/mol (1.4%) on average, and by at most 4. The forces leave out the grid's response. Adding it, on a finer grid, moved 34 structures' free energies by 0.3 kJ/mol on average (0.4% of a typical barrier), and by at most 3.", "separate_reactants": {"about": "The zero of every level is the cluster alone at 1 mol/L, and the etchant together with its waters at 1 mol/L, each in the continuum.", "cluster": {"centre": "Ge2", "centre's_charge": 0.46, "centre's_neighbours": [{"atoms": "Ge2–Ge5", "group": "GeH₃, which leaves", "length_ang": 2.448, "bond_order": 0.95, "charge": 0.26}, {"atoms": "Ge2–O1", "group": "OH", "length_ang": 1.853, "bond_order": 0.73, "charge": -0.89, "hydrogen_bonds_accepted": 0, "angle_from_the_leaving_atom": 108}, {"atoms": "Ge2–Ge3", "group": "GeH₃", "length_ang": 2.44, "bond_order": 0.97, "charge": 0.28, "angle_from_the_leaving_atom": 113}, {"atoms": "Ge2–Ge4", "group": "GeH₃", "length_ang": 2.448, "bond_order": 0.95, "charge": 0.26, "angle_from_the_leaving_atom": 112}], "highest_filled_eV": -8.948, "lowest_empty_eV": 0.971}, "etchant_with_its_waters": {"molecules": "HF + 3 H₂O", "highest_filled_eV": -11.694}}, "mechanism": "direct: no adduct of the new group was found to lie on the path", "lowest_path_found": [{"point": "the reactants' complex", "molecules": "Ge₄H₁₀O + HF + 3 H₂O", "free_energy_at_25_C_kJ_per_mol": {"ωB97M-V": 15.9, "PBE0-D3(BJ)": 11.2, "r²SCAN-D4": 12.4, "LC-ωPBE-D3(BJ)": 13.8, "ωB97M-V in C-PCM": 20.5}, "energy_without_thermal_terms_by_ωB97M-V_kJ_per_mol": -36.9, "centre": "Ge2", "centre's_charge": 0.43, "centre's_neighbours": [{"atoms": "Ge2–Ge5", "group": "GeH₃, which leaves", "length_ang": 2.447, "bond_order": 0.96, "charge": 0.27}, {"atoms": "Ge2–O1", "group": "OH", "length_ang": 1.882, "bond_order": 0.66, "charge": -0.77, "hydrogen_bonds_accepted": 1, "angle_from_the_leaving_atom": 107}, {"atoms": "Ge2–Ge3", "group": "GeH₃", "length_ang": 2.443, "bond_order": 0.97, "charge": 0.29, "angle_from_the_leaving_atom": 113}, {"atoms": "Ge2–Ge4", "group": "GeH₃", "length_ang": 2.44, "bond_order": 0.97, "charge": 0.29, "angle_from_the_leaving_atom": 114}]}, {"point": "saddle 1", "what": "Between the two ends of its descents, Ge2–F6 forms, Ge2–Ge5 breaks, H25 moves from O9 to O8 and H26 moves from F6 to O9.", "unstable_mode_per_cm": "44i", "that_mode_mostly_changes": ["Ge2–Ge5"], "free_energy_at_25_C_kJ_per_mol": {"ωB97M-V": 135.7, "PBE0-D3(BJ)": 137.6, "r²SCAN-D4": 130.8, "LC-ωPBE-D3(BJ)": 154.5, "ωB97M-V in C-PCM": 152.6}, "energy_without_thermal_terms_by_ωB97M-V_kJ_per_mol": 80.3, "centre": "Ge2", "centre's_charge": 0.93, "centre's_neighbours": [{"atoms": "Ge2–Ge5", "group": "GeH₃, which leaves", "length_ang": 3.749, "bond_order": 0.07, "charge": -0.38}, {"atoms": "Ge2–O1", "group": "OH", "length_ang": 1.846, "bond_order": 0.69, "charge": -0.81, "hydrogen_bonds_accepted": 1, "angle_from_the_leaving_atom": 63}, {"atoms": "Ge2–Ge3", "group": "GeH₃", "length_ang": 2.451, "bond_order": 0.94, "charge": 0.3, "angle_from_the_leaving_atom": 94}, {"atoms": "Ge2–Ge4", "group": "GeH₃", "length_ang": 2.455, "bond_order": 0.93, "charge": 0.27, "angle_from_the_leaving_atom": 78}, {"atoms": "Ge2–F6", "group": "F", "length_ang": 1.835, "bond_order": 0.56, "charge": -0.58, "hydrogen_bonds_accepted": 1, "angle_from_the_leaving_atom": 154}], "other_changing_bonds": [{"atoms": "O8–H25", "length_ang": 1.021, "bond_order": 0.66}]}, {"point": "intermediate 1", "what": "an intermediate with the bond broken and a new group on the centre", "molecules": "Ge₃H₇OF + GeH₃⁻ + H₃O⁺ + 2 H₂O", "free_energy_at_25_C_kJ_per_mol": {"ωB97M-V": 130.1, "PBE0-D3(BJ)": 130.9, "r²SCAN-D4": 123.4, "LC-ωPBE-D3(BJ)": 149.1, "ωB97M-V in C-PCM": 143.6}, "energy_without_thermal_terms_by_ωB97M-V_kJ_per_mol": 78.7, "centre": "Ge2", "centre's_charge": 0.93, "centre's_neighbours": [{"atoms": "Ge2–Ge5", "group": "GeH₃, which leaves", "length_ang": 4.305, "bond_order": 0, "charge": -0.36}, {"atoms": "Ge2–O1", "group": "OH", "length_ang": 1.823, "bond_order": 0.76, "charge": -0.81, "hydrogen_bonds_accepted": 1, "angle_from_the_leaving_atom": 45}, {"atoms": "Ge2–Ge3", "group": "GeH₃", "length_ang": 2.445, "bond_order": 0.94, "charge": 0.3, "angle_from_the_leaving_atom": 151}, {"atoms": "Ge2–Ge4", "group": "GeH₃", "length_ang": 2.451, "bond_order": 0.94, "charge": 0.3, "angle_from_the_leaving_atom": 74}, {"atoms": "Ge2–F6", "group": "F", "length_ang": 1.843, "bond_order": 0.54, "charge": -0.58, "hydrogen_bonds_accepted": 1, "angle_from_the_leaving_atom": 84}]}, {"point": "saddle 2", "what": "Between the two ends of its descents, H22 moves from O7 to Ge5.", "unstable_mode_per_cm": "713i", "that_mode_mostly_changes": ["O7–H22", "Ge5–H22"], "free_energy_at_25_C_kJ_per_mol": {"ωB97M-V": 125.0, "PBE0-D3(BJ)": 125.3, "r²SCAN-D4": 114.7, "LC-ωPBE-D3(BJ)": 139.3, "ωB97M-V in C-PCM": 134.1}, "energy_without_thermal_terms_by_ωB97M-V_kJ_per_mol": 80.1, "note": "By ωB97M-V, with the thermal terms, it lies under a neighbouring minimum, and so is no barrier from that side.", "centre": "Ge2", "centre's_charge": 0.95, "centre's_neighbours": [{"atoms": "Ge2–Ge5", "group": "GeH₃, which leaves", "length_ang": 4.662, "bond_order": 0, "charge": -0.2}, {"atoms": "Ge2–O1", "group": "OH", "length_ang": 1.821, "bond_order": 0.77, "charge": -0.82, "hydrogen_bonds_accepted": 1, "angle_from_the_leaving_atom": 48}, {"atoms": "Ge2–Ge3", "group": "GeH₃", "length_ang": 2.452, "bond_order": 0.94, "charge": 0.28, "angle_from_the_leaving_atom": 66}, {"atoms": "Ge2–Ge4", "group": "GeH₃", "length_ang": 2.445, "bond_order": 0.94, "charge": 0.3, "angle_from_the_leaving_atom": 153}, {"atoms": "Ge2–F6", "group": "F", "length_ang": 1.841, "bond_order": 0.55, "charge": -0.58, "hydrogen_bonds_accepted": 1, "angle_from_the_leaving_atom": 94}], "other_changing_bonds": [{"atoms": "Ge5–H22", "length_ang": 1.944, "bond_order": 0.45}, {"atoms": "O7–H22", "length_ang": 1.164, "bond_order": 0.47}]}, {"point": "the products' complex", "molecules": "Ge₃H₇OF + GeH₄ + 3 H₂O", "free_energy_at_25_C_kJ_per_mol": {"ωB97M-V": 2.7, "PBE0-D3(BJ)": 19.6, "r²SCAN-D4": 10.9, "LC-ωPBE-D3(BJ)": 7.5, "ωB97M-V in C-PCM": 18.2}, "energy_without_thermal_terms_by_ωB97M-V_kJ_per_mol": -49.2, "centre": "Ge2", "centre's_charge": 0.96, "centre's_neighbours": [{"atoms": "Ge2–Ge5", "group": "GeH₄, which leaves", "length_ang": 4.326, "bond_order": 0, "charge": 0.39}, {"atoms": "Ge2–O1", "group": "OH", "length_ang": 1.814, "bond_order": 0.78, "charge": -0.85, "hydrogen_bonds_accepted": 1}, {"atoms": "Ge2–Ge3", "group": "GeH₃", "length_ang": 2.453, "bond_order": 0.93, "charge": 0.26}, {"atoms": "Ge2–Ge4", "group": "GeH₃", "length_ang": 2.45, "bond_order": 0.94, "charge": 0.28}, {"atoms": "Ge2–F6", "group": "F", "length_ang": 1.826, "bond_order": 0.57, "charge": -0.61, "hydrogen_bonds_accepted": 0}]}], "barrier": {"at_25_C_kJ_per_mol": {"ωB97M-V": 135.7, "PBE0-D3(BJ)": 137.6, "r²SCAN-D4": 130.8, "LC-ωPBE-D3(BJ)": 154.5, "ωB97M-V in C-PCM": 152.6}, "range_over_the_methods_kJ_per_mol": 23.7, "that_range_as_percent_of_ωB97M-V's_barrier": 17, "by_ωB97M-V_it_runs": "from the separate reactants to saddle 1", "its_parts_by_ωB97M-V_kJ_per_mol": {"energy_in_a_vacuum": 116.6, "the_continuum": -36.3, "zero_point_energy": 3.3, "thermal_enthalpy": -0.1, "minus_T_times_entropy": 52.2}, "the_same_rise_by_the_structures'_B3LYP-D4_kJ_per_mol": 142.0}, "rates": [{"celsius": 25, "barrier_by_ωB97M-V_kJ_per_mol": 135.7, "log10_of_the_rate_per_second_with_1_mol_per_L_of_etchant": {"ωB97M-V": -11.0, "PBE0-D3(BJ)": -11.3, "r²SCAN-D4": -10.1, "LC-ωPBE-D3(BJ)": -14.3, "ωB97M-V in C-PCM": -13.9}, "log10_of_the_dilute_rate_constant_from_the_separate_reactants_by_ωB97M-V_L_per_mol_s": -11.0}, {"celsius": 80, "barrier_by_ωB97M-V_kJ_per_mol": 146.0, "log10_of_the_rate_per_second_with_1_mol_per_L_of_etchant": {"ωB97M-V": -8.7, "PBE0-D3(BJ)": -9.0, "r²SCAN-D4": -8.0, "LC-ωPBE-D3(BJ)": -11.5, "ωB97M-V in C-PCM": -11.2}}], "another_path": {"mechanism": "direct: no adduct of the new group was found to lie on the path", "points": ["the reactants' complex", {"point": "held point 1", "what": "No lower saddle was found for this part, in which Ge2–F6 forms and Ge2–Ge5 breaks. In its place this is the structure relaxed with Ge2–Ge5 held apart, from which DFT falls to the bonded side when it's let go.", "force_left_on_that_bond_eV_per_ang": 0.07, "free_energy_at_25_C_kJ_per_mol": {"ωB97M-V": 134.1, "PBE0-D3(BJ)": 139.5, "r²SCAN-D4": 133.5, "LC-ωPBE-D3(BJ)": 153.7, "ωB97M-V in C-PCM": 152.3}, "energy_without_thermal_terms_by_ωB97M-V_kJ_per_mol": 84.0, "note": "By ωB97M-V, with the thermal terms, it lies under a neighbouring minimum, and so is no barrier from that side.", "centre": "Ge2", "centre's_charge": 0.92, "centre's_neighbours": [{"atoms": "Ge2–Ge5", "group": "GeH₃, which leaves", "length_ang": 3.998, "bond_order": 0.04, "charge": -0.4}, {"atoms": "Ge2–O1", "group": "OH₂", "length_ang": 1.903, "bond_order": 0.6, "charge": -0.69, "hydrogen_bonds_accepted": 0, "angle_from_the_leaving_atom": 90}, {"atoms": "Ge2–Ge3", "group": "GeH₃", "length_ang": 2.458, "bond_order": 0.93, "charge": 0.3, "angle_from_the_leaving_atom": 72}, {"atoms": "Ge2–Ge4", "group": "GeH₃", "length_ang": 2.456, "bond_order": 0.94, "charge": 0.33, "angle_from_the_leaving_atom": 76}, {"atoms": "Ge2–F6", "group": "F", "length_ang": 1.827, "bond_order": 0.58, "charge": -0.57, "hydrogen_bonds_accepted": 1, "angle_from_the_leaving_atom": 176}], "other_imaginary_modes_counted_as_real_per_cm": ["39i"]}, {"point": "intermediate 2", "what": "an intermediate with the bond broken and a new group on the centre", "molecules": "Ge₃H₈OF⁺ + GeH₃⁻ + 3 H₂O", "free_energy_at_25_C_kJ_per_mol": {"ωB97M-V": 136.1, "PBE0-D3(BJ)": 139.1, "r²SCAN-D4": 132.6, "LC-ωPBE-D3(BJ)": 158.8, "ωB97M-V in C-PCM": 163.0}, "energy_without_thermal_terms_by_ωB97M-V_kJ_per_mol": 83.8, "centre": "Ge2", "centre's_charge": 0.93, "centre's_neighbours": [{"atoms": "Ge2–Ge5", "group": "GeH₃, which leaves", "length_ang": 5.504, "bond_order": 0, "charge": -0.37}, {"atoms": "Ge2–O1", "group": "OH₂", "length_ang": 1.885, "bond_order": 0.64, "charge": -0.69, "hydrogen_bonds_accepted": 0, "angle_from_the_leaving_atom": 40}, {"atoms": "Ge2–Ge3", "group": "GeH₃", "length_ang": 2.452, "bond_order": 0.94, "charge": 0.33, "angle_from_the_leaving_atom": 108}, {"atoms": "Ge2–Ge4", "group": "GeH₃", "length_ang": 2.45, "bond_order": 0.94, "charge": 0.33, "angle_from_the_leaving_atom": 118}, {"atoms": "Ge2–F6", "group": "F", "length_ang": 1.824, "bond_order": 0.58, "charge": -0.57, "hydrogen_bonds_accepted": 1, "angle_from_the_leaving_atom": 59}]}, {"point": "saddle 3", "what": "Between the two ends of its descents, H10 moves from O1 to O8 and H24 moves from O8 to Ge5.", "unstable_mode_per_cm": "603i", "that_mode_mostly_changes": ["O1–H10", "O8–H10"], "free_energy_at_25_C_kJ_per_mol": {"ωB97M-V": 130.5, "PBE0-D3(BJ)": 133.9, "r²SCAN-D4": 125.4, "LC-ωPBE-D3(BJ)": 146.1, "ωB97M-V in C-PCM": 143.4}, "energy_without_thermal_terms_by_ωB97M-V_kJ_per_mol": 87.4, "note": "By ωB97M-V, with the thermal terms, it lies under a neighbouring minimum, and so is no barrier from that side.", "centre": "Ge2", "centre's_charge": 0.93, "centre's_neighbours": [{"atoms": "Ge2–Ge5", "group": "GeH₃, which leaves", "length_ang": 3.959, "bond_order": 0, "charge": -0.35}, {"atoms": "Ge2–O1", "group": "OH", "length_ang": 1.859, "bond_order": 0.68, "charge": -0.76, "hydrogen_bonds_accepted": 1, "angle_from_the_leaving_atom": 83}, {"atoms": "Ge2–Ge3", "group": "GeH₃", "length_ang": 2.451, "bond_order": 0.94, "charge": 0.32, "angle_from_the_leaving_atom": 75}, {"atoms": "Ge2–Ge4", "group": "GeH₃", "length_ang": 2.454, "bond_order": 0.93, "charge": 0.3, "angle_from_the_leaving_atom": 76}, {"atoms": "Ge2–F6", "group": "F", "length_ang": 1.835, "bond_order": 0.57, "charge": -0.58, "hydrogen_bonds_accepted": 1, "angle_from_the_leaving_atom": 180}], "other_changing_bonds": [{"atoms": "O1–H10", "length_ang": 1.228, "bond_order": 0.4}, {"atoms": "Ge5–H24", "length_ang": 2.184, "bond_order": 0.23}, {"atoms": "O8–H10", "length_ang": 1.187, "bond_order": 0.44}, {"atoms": "O8–H24", "length_ang": 1.042, "bond_order": 0.64}]}, "the products' complex"], "barrier_at_25_C_kJ_per_mol": {"ωB97M-V": 136.1, "PBE0-D3(BJ)": 139.5, "r²SCAN-D4": 133.5, "LC-ωPBE-D3(BJ)": 158.8, "ωB97M-V in C-PCM": 163.0}}, "net_reaction": {"about": "That bond's reaction with the neutral reagent, between separate molecules in the continuum with no explicit water, each at 1 mol/L but for water, which is pure. Against eight measured equilibria, ωB97M-V's net reactions are 28 kJ/mol (109%) too favourable for the four in which HF replaces a borate's OH, and 6 (47%) off on average for the rest. Against the NBS tables (Wagman et al., J. Phys. Chem. Ref. Data 11, Suppl. 2, 1982), ωB97M-V in SMD hydrates a lone HF 14 kJ/mol (43%) too weakly, and a water 4 kJ/mol (16%) too strongly, which by itself makes the side with HF too high.", "smiles": "F + [OH][Ge]([GeH3])([GeH3])[GeH3] >> [GeH4] + [OH][Ge]([F])([GeH3])[GeH3]", "free_energy_at_25_C_kJ_per_mol": {"ωB97M-V": -46.5, "PBE0-D3(BJ)": -30.5, "r²SCAN-D4": -45.5, "LC-ωPBE-D3(BJ)": -39.6, "CCSD(T)": -34.5, "ωB97M-V in C-PCM": -42.4}, "energy_without_thermal_terms_by_ωB97M-V_kJ_per_mol": -36.5}, "other_saddles_or_held_points": {"about": "These are the structures' own B3LYP-D4 energies, with no thermal terms, above the reactants' complex. None is on the paths above.", "list": [{"between": ["the reactants' complex", "a side reaction's product"], "is_a_saddle": true, "energy_kJ_per_mol": 55.8, "changing_bonds_ang": ["O–Ge 2.07", "Ge–F 2.58"]}, {"between": ["intermediate 1", "an adduct"], "is_a_saddle": true, "energy_kJ_per_mol": 137.8, "changing_bonds_ang": ["Ge–Ge 3.71"]}, {"between": ["intermediate 2", "an adduct"], "is_a_saddle": false, "energy_kJ_per_mol": 141.8, "changing_bonds_ang": ["Ge–Ge 4.40"]}]}, "starts_in_the_search": 9321, "series": ["Ge–GeH₃, with OH or GeH₃ on the centre, in which what changes is the number of GeH₃ groups on the centre", "Ge(OH)–GeH₃, with SiH₃ or GeH₃ on the centre, in which what changes is the number of GeH₃ groups on the centre", "M(OH) with three M′H₃ groups, one of which leaves, in which what changes is the elements M and M′", "Ge(GeH₃)₂(OH)–GeH₃ with each etchant"], "structures_ang": {"the separate cluster": ["O 1.808 0.984 -0.810", "Ge 0.306 0.133 -0.140", "Ge 0.783 -2.222 -0.567", "Ge 0.159 0.662 2.246", "Ge -1.631 0.958 -1.389", "H 1.740 1.945 -0.694", "H 2.061 -2.662 0.175", "H -0.398 -3.080 -0.070", "H 0.976 -2.472 -2.077", "H 1.419 0.174 2.992", "H 0.029 2.186 2.452", "H -1.077 -0.023 2.864", "H -1.779 2.484 -1.209", "H -2.918 0.277 -0.878", "H -1.479 0.656 -2.895"], "the reactants' complex": ["O -0.729 -0.555 -1.052", "Ge -1.157 -0.384 0.772", "Ge -1.198 -2.686 1.591", "Ge -3.333 0.718 0.691", "Ge 0.595 0.983 1.797", "F -0.656 1.405 -2.359", "O 1.715 2.457 -1.628", "O 3.296 0.262 -1.169", "O 1.577 -1.832 -1.362", "H -0.698 0.498 -1.751", "H -2.200 -3.523 0.772", "H -1.627 -2.691 3.071", "H 0.203 -3.319 1.473", "H -3.205 2.094 0.009", "H -3.852 0.914 2.128", "H -4.339 -0.145 -0.097", "H 0.576 2.416 1.227", "H 1.985 0.364 1.553", "H 0.343 1.055 3.317", "H 0.127 -1.059 -1.193", "H 0.834 2.116 -1.909", "H 1.550 2.871 -0.766", "H 3.534 0.303 -0.230", "H 2.736 1.067 -1.319", "H 1.680 -2.233 -2.238", "H 2.243 -1.096 -1.328"], "saddle 1": ["O 0.880 -0.115 1.418", "Ge -0.940 -0.316 1.185", "Ge -2.150 0.793 3.006", "Ge -1.637 -0.302 -1.168", "Ge 0.603 2.854 -0.089", "F -0.933 -2.102 1.606", "O 2.315 0.192 -2.270", "O 2.170 -1.471 -0.298", "O 0.416 -3.364 -0.484", "H -0.145 -3.314 -1.275", "H -1.215 0.905 4.221", "H -2.575 2.185 2.517", "H -3.386 -0.055 3.351", "H -0.429 -0.566 -2.077", "H -2.263 1.066 -1.483", "H -2.687 -1.416 -1.339", "H 1.552 4.126 0.099", "H -0.668 3.689 -0.569", "H 1.112 2.547 -1.586", "H 1.043 0.832 1.159", "H 1.874 1.018 -1.977", "H 1.794 -0.103 -3.035", "H 1.697 -0.910 0.437", "H 2.216 -0.860 -1.118", "H 1.519 -2.235 -0.485", "H -0.162 -3.078 0.254"], "intermediate 1": ["O 0.823 0.272 -0.682", "Ge -0.796 0.187 -1.515", "Ge -1.271 2.459 -2.286", "Ge -1.027 -1.913 -2.758", "Ge 1.709 -2.648 0.539", "F -1.916 -0.027 -0.066", "O 1.951 0.009 3.168", "O 0.945 1.654 1.448", "O -1.586 1.885 1.858", "H 1.149 -0.645 -0.401", "H -2.750 2.533 -2.697", "H -0.983 3.423 -1.123", "H -0.364 2.768 -3.487", "H -2.193 -1.758 -3.749", "H 0.287 -2.168 -3.511", "H -1.315 -3.042 -1.757", "H 0.600 -3.767 0.802", "H 2.067 -2.479 2.101", "H 2.896 -3.680 0.265", "H 1.408 -0.093 3.966", "H -1.872 1.227 1.188", "H 1.970 -0.883 2.759", "H -0.042 1.814 1.671", "H 1.324 1.018 2.155", "H -1.944 2.734 1.552", "H 0.930 1.121 0.559"], "saddle 2": ["O 1.196 0.386 0.928", "Ge 1.511 -0.527 -0.616", "Ge 0.648 0.713 -2.548", "Ge 3.690 -1.610 -0.377", "Ge -1.628 2.741 0.483", "F 0.333 -1.927 -0.416", "O -2.597 -0.054 1.425", "O -2.350 -1.538 -0.739", "O -0.461 -0.730 2.803", "H 0.663 1.190 0.763", "H 0.894 -0.137 -3.804", "H 1.406 2.046 -2.644", "H -0.855 0.950 -2.336", "H 4.781 -0.535 -0.500", "H 3.837 -2.655 -1.494", "H 3.744 -2.282 1.005", "H -0.049 2.781 0.287", "H -2.021 3.380 -0.906", "H -1.756 4.031 1.388", "H 0.222 -0.406 2.164", "H -2.566 -0.636 0.599", "H -2.295 1.012 1.067", "H -2.811 -2.390 -0.696", "H -1.394 -1.758 -0.692", "H -1.819 -0.357 1.998", "H -0.325 -1.688 2.860"], "the products' complex": ["O -0.914 -1.938 0.259", "Ge 0.651 -1.652 -0.613", "Ge 2.250 -0.501 0.848", "Ge 0.093 -1.096 -2.933", "Ge 0.480 2.653 -1.002", "F 1.304 -3.354 -0.710", "O -2.719 0.126 0.040", "O -0.691 -1.336 2.916", "O -1.410 1.229 2.211", "H -2.520 0.627 -0.765", "H 3.514 -0.163 0.040", "H 2.601 -1.450 2.009", "H 1.608 0.784 1.392", "H 1.080 -0.038 -3.449", "H -1.345 -0.554 -2.984", "H 0.208 -2.380 -3.776", "H -0.341 1.358 -1.055", "H -0.049 3.642 -2.057", "H 0.352 3.278 0.400", "H -0.803 -1.831 1.240", "H -2.103 -0.647 0.012", "H 1.957 2.334 -1.288", "H 0.225 -1.374 3.232", "H -0.873 -0.376 2.761", "H -1.903 0.934 1.406", "H -0.651 1.723 1.864"], "held point 1": ["O 1.204 0.087 0.930", "Ge -0.387 -0.866 0.501", "Ge -2.083 0.799 -0.126", "Ge 0.370 -2.964 -0.526", "Ge 0.121 0.041 -3.359", "F -0.756 -1.267 2.245", "O 2.623 0.388 -1.145", "O 0.634 2.270 2.099", "O -1.157 1.063 3.735", "H 1.020 1.007 1.373", "H -2.796 0.301 -1.389", "H -3.063 0.916 1.053", "H -1.356 2.127 -0.376", "H -0.547 -3.263 -1.716", "H 1.828 -2.773 -0.961", "H 0.250 -4.050 0.557", "H 0.776 -0.146 -4.807", "H -0.747 1.323 -3.754", "H -1.054 -1.010 -3.595", "H 3.233 -0.356 -1.276", "H 1.892 0.248 -1.820", "H 1.839 0.215 0.117", "H -0.042 1.932 2.746", "H 0.140 2.836 1.485", "H -1.075 0.167 3.352", "H -0.866 0.974 4.655"], "intermediate 2": ["O 0.524 -1.035 0.308", "Ge -0.785 -0.642 1.605", "Ge 0.494 -0.289 3.667", "Ge -2.677 -2.092 1.037", "Ge 1.944 1.826 -2.487", "F -1.255 1.024 1.031", "O -1.759 1.245 -1.720", "O 2.636 0.361 0.421", "O -0.321 -1.038 -2.072", "H 1.397 -0.471 0.367", "H -0.489 0.188 4.744", "H 1.133 -1.632 4.044", "H 1.555 0.777 3.358", "H -3.068 -1.777 -0.413", "H -2.204 -3.543 1.196", "H -3.814 -1.764 2.013", "H 2.606 2.679 -3.667", "H 0.525 2.576 -2.583", "H 1.494 0.622 -3.454", "H -1.656 1.279 -0.749", "H -1.055 1.833 -2.057", "H -0.940 -0.261 -2.021", "H 2.558 0.925 -0.406", "H 2.555 0.983 1.164", "H 0.199 -1.065 -0.688", "H 0.405 -0.710 -2.637"], "saddle 3": ["O 0.934 -0.067 -1.034", "Ge -0.774 0.442 -0.506", "Ge -2.306 -1.151 -1.566", "Ge -0.671 1.330 1.780", "Ge -0.555 -2.807 1.746", "F -0.884 1.946 -1.550", "O 1.176 3.745 -1.008", "O 1.557 -2.365 -0.635", "O 2.680 1.654 -0.101", "H 1.261 -1.238 -0.862", "H -1.686 -2.551 -1.486", "H -2.476 -0.704 -3.028", "H -3.646 -1.091 -0.820", "H 0.323 0.473 2.576", "H -2.077 1.261 2.394", "H -0.190 2.788 1.690", "H -1.691 -1.693 1.610", "H -0.327 -2.611 3.311", "H -1.558 -4.039 1.873", "H 0.380 3.218 -1.224", "H 0.896 4.334 -0.290", "H 2.230 2.484 -0.404", "H 1.280 -2.918 -1.388", "H 0.932 -2.626 0.157", "H 1.656 0.546 -0.678", "H 3.535 1.641 -0.558"]}, "run_times": ["search by a learned potential (OrbMol-v2) plus a model of solvation (26 atoms): 857 s on 32 vCPUs (AMD EPYC).", "convergence of saddles, with the descents to their ends, by B3LYP-D4 in C-PCM water, in PySCF, 9 runs (26 atoms): 554 to 3,800 s each on 16 vCPUs (AMD EPYC, Intel Xeon).", "relaxation of the lowest candidates by B3LYP-D4 in C-PCM water, in PySCF, 4 runs (26 atoms): 516 to 704 s each on 16 vCPUs (AMD EPYC, Intel Xeon).", "vibrations by B3LYP-D4 in C-PCM water, in PySCF, 8 runs (26 atoms): 642 to 870 s each on 32 vCPUs (AMD EPYC, Intel Xeon).", "search by a learned potential (OrbMol-v2) plus a model of solvation, 3 runs (11 to 15 atoms): 31 to 238 s each on 16 vCPUs (AMD EPYC).", "relaxation of the lowest candidates by B3LYP-D4 in C-PCM water, in PySCF (15 atoms): 80 s on 8 vCPUs (AMD EPYC).", "vibrations by B3LYP-D4 in C-PCM water, in PySCF, 2 runs (12 to 15 atoms): 124 to 257 s each on 16 vCPUs (AMD EPYC).", "relaxation of the lowest candidates by B3LYP-D4 in C-PCM water, in PySCF, 4 runs (2 to 12 atoms): 12 to 145 s each on 4 vCPUs (AMD EPYC).", "vibrations by B3LYP-D4 in C-PCM water, in PySCF, 3 runs (2 to 11 atoms): 7 to 113 s each on 4 vCPUs (AMD EPYC).", "search by a learned potential (OrbMol-v2) plus a model of solvation, 2 runs (2 to 5 atoms): 11 to 15 s each on 4 vCPUs (AMD EPYC).", "def2-TZVPD single points in PySCF, in four functionals in SMD water, and in ωB97M-V also in C-PCM and a vacuum, 8 runs (26 atoms): 558 to 787 s each on 8 vCPUs (AMD EPYC, Intel Xeon).", "def2-TZVPD single points in PySCF, in four functionals in SMD water, and in ωB97M-V also in C-PCM and a vacuum, 5 runs (2 to 15 atoms): 11 to 275 s each on 4 vCPUs (AMD EPYC)."]}